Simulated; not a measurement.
{"formula": "Ag3Au5", "space_group": "Cmmm", "property": "Bader charges", "method": {"name": "r²SCAN, with Bader's analysis of the density", "program": "our DFT code", "known_error": "In our tests on over 100 crystals, our DFT code's and VASP's mean charges of an element differed by 0.01 e in the median, and by about 0.3 e at most, in perchlorates, where our DFT code's match a calculation with all the electrons."}, "notes": ["Sites are numbered by element in the order of the structure's list, and are given only where an element's atoms differ by 0.05 e or more.", "A Bader charge is not an oxidation state: in a salt it's usually smaller, and in an alloy it also counts how the atoms share the space.", "Our own script averages the atoms' charges, and gives any maximum of the density on a bond between two like atoms of a non-metal or metalloid to those atoms.", "Electrons between the atoms, as in an electride, count as an atom's unless the density has a maximum there.", "The values leave out spin–orbit coupling."], "values": {"mean_charges_e": {"Ag": 0.25, "Au": -0.15}, "charges_of_unlike_sites_e": {"Au1": -0.11, "Au2": -0.16, "Au3": -0.16}, "mean_basin_volumes_Å3": {"Ag": 15.5, "Au": 18.5}}, "structure": {"cell": {"a": 8.173, "b": 8.263, "c": 4.121}, "sites": [["Ag", "2a", 0, 0, 0], ["Ag", "4h", 0.2491, 0, 0.5], ["Au", "2b", 0.5, 0, 0], ["Au", "4e", 0.25, 0.25, 0], ["Au", "4j", 0, 0.2492, 0.5]], "relaxed_in": "r²SCAN", "starting_structure": "a calculated one from the Alexandria database"}, "ground_state": {"method": "r²SCAN", "program": "our DFT code", "energy_above_hull_meV_per_atom": 1, "magnetic_order": "none"}, "run_times": {"this_property": ["Our DFT code, r²SCAN single point with Bader charges (8 atoms, 576 k-points): 33 s on 4 vCPUs (AMD EPYC)."]}}